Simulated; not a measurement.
{"material": "ScSn₂ on Ga₂AsSb(110)", "family": "metallic compounds on III–V and II–VI semiconductors", "design": {"semiconductor": "Ga2AsSb", "face": "(110)", "contact": "ScSn2"}, "name": "ScSn₂ on Ga₂AsSb(110)", "semiconductor": "Ga2AsSb", "semiconductor_face": "(110)", "contact": "ScSn2", "contact_structure": "relaxed from COD 2003934", "contact_space_group": "I4_1/amd", "spin": "none, so any magnetic order is left out", "terminating_element": null, "segregated_element": null, "method": "Periodic cells of alternating semiconductor and contact, each with two interfaces and its own orientation of the contact, which takes the strain. The learned potential PET-MAD chose each cell's endings and arrangement. Our DFT code then relaxed all but the semiconductor's middle in r²SCAN (PAW, 480 eV). A barrier joins r²SCAN's Fermi level to the bulk's HSE06 band edges through the electrostatic potential in that middle, with spin–orbit coupling in the valence edge. It and the interface energy are means of the cell's two interfaces. The interface energy is against the bulk semiconductor and the strained contact, whose strain energy is the learned potential's, at the chemical potentials given, which are in the middle of any range that is left free, and against the pure element for any added atoms. That with no reservoir has each cell at the potentials that favour it least, of those that the two crystals allow with the difference between the two mixed elements held as given. A relaxation has settled once its forces are under 0.12 eV/Å and the next step promises under 0.03 eV, or once they are under 0.35 eV/Å and two steps have gained under 0.03 eV.", "check_against_measurements": {"summary": "This method failed its comparison with measurements on such contacts. Against 47 published barriers of cleanly laid contacts on III–V crystals, nearly all pure metals and two on an antimony-covered face, it was 0.30 eV off (root mean square), and 0.19 eV too low on average. The difference between two contacts on one crystal was 0.22 eV off, which is worse than the 0.17 eV of predicting none, though the difference between two semiconductors under one metal did beat that. These compounds, the ordered alloys and interface energies are unchecked. So these values are this method's, and aren't known to be a real contact's.", "properties": {}}, "notes": ["with one cell, the barrier is that of the arrangement found, and another search could give a different one", "arsenic's chemical potential is against its layers as r²SCAN relaxed them, which lie much further apart than in grey arsenic", "every interface is clean and at 0 K; the search lets the outer 3 to 4 Å of each crystal mix, which for a reactive metal can take up most or all of the contact, as that may be only 11 Å thick", "the search is short and can miss the lowest arrangement, and the barriers have no image lowering or band bending", "the k-mesh is shifted to leave out the zone's centre, so states at a band's very edge aren't sampled; a negative barrier means that the Fermi level lies in the band, and its size is rough", "VASP supplied the band edges' small steps from the k-mesh to the true extrema, and the spin–orbit shift", "the two mixed elements' chemical potentials differ as the energies of formation of GaAs and GaSb do, or as nearly as the contact allows", "Ga₂AsSb is an ordered crystal, which stands for the alloy with equal parts", "a parent compound's calculated gap is 0.2 to 0.4 eV too narrow, so this crystal's is probably narrower than the real alloy's"], "caution": "Some of these results are doubtful; see the notes after them.", "electron_barrier_eV": 0.03, "hole_barrier_eV": 0.39, "hse06_band_gap_eV": 0.41, "interface_energy_J_per_m2": 0.2, "interface_energy_with_no_reservoir_J_per_m2": 0.84, "values_are": "means over the cells", "cells_without_a_result": 0, "barrier_standard_error_eV": 0.14, "barrier_standard_error_is": "from the 0.14 eV by which such a contact's cells usually scatter", "chemical_potentials_against_the_elements_eV": {"Ga": -0.2, "As": -0.63, "Sb": -0.2, "Sc": -0.85, "Sn": -0.43}, "cells": [{"contact_face": "(001)", "contact_strains_percent": [4.5, -1.5], "area_angstrom2": 74.0, "formula": "As18Ga39Sb21Sc27Sn40", "electron_barrier_eV": 0.03, "hole_barrier_eV": 0.39, "interface_energy_J_per_m2": 0.2, "k_mesh": [4, 2, 1], "largest_force_eV_per_angstrom": 0.057, "relaxation_settled": true, "thickest_mixed_layer_angstrom": 0.7, "contact_atoms": 67, "contact_atoms_over_3.6_angstrom_from_the_semiconductors": 49, "structure_from_the_learned_potential": {"lattice_angstrom": [[0.0, 5.905, 0.0], [-12.527, 0.0, 0.0], [-2.363, -0.097, 48.849]], "species": ["Sc", "Sc", "Sc", "Sc", "Sn", "Sn", "Sn", "Sn", "Sn", "Sn", "Sn", "Sc", "Sn", "Sc", "Sc", "Sc", "Ga", "Ga", "Sb", "Sb", "Sc", "Ga", "Sb", "As", "As", "As", "Ga", "Ga", "Ga", "Ga", "Ga", "Ga", "Sb", "Sb", "Sb", "As", "Ga", "As", "Ga", "As", "Ga", "Ga", "Sb", "Ga", "Sb", "Ga", "Sb", "As", "Ga", "As", "Ga", "As", "Ga", "Ga", "Sb", "Ga", "Sb", "Ga", "Sb", "As", "Ga", "As", "Ga", "As", "Ga", "Ga", "Sb", "Ga", "Sb", "Ga", "Sb", "As", "As", "As", "Ga", "Ga", "Ga", "Ga", "Ga", "Ga", "Sb", "Sb", "Sb", "As", "As", "Ga", "Ga", "As", "Ga", "Ga", "Sb", "Sb", "Ga", "Sc", "Sc", "Sb", "Ga", "Sc", "Sc", "Sc", "Sc", "Sn", "Sn", "Sn", "Sn", "Sn", "Sn", "Sn", "Sn", "Sc", "Sc", "Sc", "Sc", "Sn", "Sn", "Sn", "Sn", "Sn", "Sn", "Sn", "Sn", "Sc", "Sc", "Sc", "Sc", "Sn", "Sn", "Sn", "Sn", "Sn", "Sn", "Sn", "Sn", "Sc", "Sc", "Sc", "Sc", "Sn", "Sn", "Sn", "Sn", "Sn", "Sn", "Sn", "Sn"], "cartesian_positions_angstrom": [[-3.707, 5.407, -17.151], [-0.536, 2.495, -17.123], [-6.809, 2.41, -17.082], [-9.901, 5.485, -16.989], [-0.566, 5.414, -16.699], [-3.686, 2.483, -16.685], [-6.887, 5.328, -16.395], [-9.882, 2.569, -16.39], [-11.575, 0.938, -14.638], [-5.187, 0.974, -14.632], [-2.148, 4.012, -14.614], [-2.107, 1.066, -14.334], [-8.408, 4.212, -14.005], [-11.574, 3.883, -14.008], [-5.26, 3.885, -13.989], [-8.299, 1.261, -13.964], [-12.207, 5.665, -11.758], [-4.515, 5.672, -11.748], [-10.482, 1.826, -11.756], [-6.198, 1.861, -11.704], [-2.106, 4.284, -11.7], [-8.32, 5.905, -11.54], [-2.089, 1.302, -11.473], [-0.015, 4.438, -9.411], [-8.352, 4.562, -9.418], [-4.149, 4.439, -9.394], [-10.418, 3.117, -9.462], [-6.28, 3.134, -9.419], [-2.079, 2.948, -9.24], [-12.499, 5.774, -7.315], [-4.194, 5.78, -7.308], [-8.355, 5.854, -7.281], [-10.442, 1.511, -7.36], [-6.261, 1.504, -7.346], [-2.082, 1.391, -7.222], [-8.351, 4.429, -5.22], [-10.439, 3.055, -5.22], [-4.176, 4.429, -5.22], [-6.264, 3.055, -5.22], [-12.527, 4.429, -5.22], [-2.088, 3.055, -5.22], [-8.351, 5.803, -3.132], [-10.439, 1.476, -3.132], [-4.176, 5.803, -3.132], [-6.264, 1.476, -3.132], [-12.527, 5.803, -3.132], [-2.088, 1.476, -3.132], [-8.351, 4.429, -1.044], [-10.439, 3.055, -1.044], [-4.176, 4.429, -1.044], [-6.264, 3.055, -1.044], [-12.527, 4.429, -1.044], [-2.088, 3.055, -1.044], [-8.351, 5.803, 1.044], [-10.439, 1.476, 1.044], [-4.176, 5.803, 1.044], [-6.264, 1.476, 1.044], [-12.527, 5.803, 1.044], [-2.088, 1.476, 1.044], [-8.351, 4.429, 3.132], [-10.439, 3.055, 3.132], [-4.176, 4.429, 3.132], [-6.264, 3.055, 3.132], [-12.527, 4.429, 3.132], [-2.088, 3.055, 3.132], [-8.351, 5.803, 5.22], [-10.439, 1.476, 5.22], [-4.176, 5.803, 5.22], [-6.264, 1.476, 5.22], [-12.527, 5.803, 5.22], [-2.088, 1.476, 5.22], [-0.01, 4.408, 7.273], [-8.346, 4.42, 7.299], [-4.186, 4.419, 7.314], [-6.264, 3.035, 7.325], [-10.438, 3.05, 7.314], [-2.101, 3.042, 7.313], [-8.349, 5.824, 9.35], [-0.01, 5.792, 9.316], [-4.19, 5.816, 9.376], [-10.448, 1.456, 9.399], [-6.272, 1.502, 9.461], [-2.094, 1.467, 9.413], [-8.414, 4.524, 11.446], [-12.502, 4.487, 11.4], [-10.449, 3.089, 11.435], [-6.352, 3.124, 11.546], [-4.178, 4.466, 11.536], [-1.986, 3.054, 11.51], [-8.574, 5.621, 13.712], [-1.729, 1.162, 13.562], [-6.539, 1.574, 13.719], [-4.314, 5.874, 13.771], [-4.071, 3.045, 13.885], [-11.821, 5.321, 13.844], [-10.51, 1.982, 13.862], [-1.476, 3.738, 14.46], [0.217, 2.291, 16.183], [-9.132, -0.519, 16.457], [-2.906, 5.391, 16.206], [-6.125, 2.299, 16.576], [-9.132, 2.456, 16.71], [-12.25, 5.281, 16.766], [-6.028, 5.23, 16.576], [-3.008, 2.426, 16.734], [-10.736, 0.977, 18.749], [-1.37, 3.861, 18.8], [-4.535, 0.818, 18.781], [-7.585, 3.898, 18.849], [-1.372, 0.912, 19.201], [-10.751, 3.893, 19.279], [-7.633, 0.921, 19.361], [-4.476, 3.821, 19.304], [-2.908, 5.318, 21.647], [-12.321, 2.394, 21.636], [-9.186, 5.37, 21.674], [-6.053, 2.383, 21.682], [-2.922, 2.356, 21.615], [-12.316, 5.353, 21.6], [-9.19, 2.425, 21.656], [-6.042, 5.334, 21.654], [-1.34, 3.863, 23.985], [-10.773, 0.92, 24.003], [-7.626, 3.868, 24.02], [-4.456, 0.904, 24.016], [-4.471, 3.857, 24.51], [-1.341, 0.91, 24.517], [-10.755, 3.87, 24.517], [-7.624, 0.917, 24.512], [-2.906, 2.383, 26.551], [-12.317, 5.331, 26.565], [-9.202, 2.382, 26.56], [-6.054, 5.333, 26.534], [-2.898, 5.334, 27.048], [-12.306, 2.378, 27.066], [-9.209, 5.338, 27.044], [-6.07, 2.383, 27.033], [-7.657, 3.867, 29.384], [-4.456, 0.909, 29.359], [-1.352, 3.876, 29.415], [-10.726, 0.907, 29.44], [-4.511, 3.859, 29.374], [-1.301, 0.926, 29.448], [-10.774, 3.861, 29.462], [-7.603, 0.912, 29.405]]}, "structure_relaxed_in_r2scan": {"lattice_angstrom": [[0.0, 5.905, 0.0], [-12.527, 0.0, 0.0], [-2.341, -0.081, 48.816]], "species": ["Sc", "Sc", "Sc", "Sc", "Sn", "Sn", "Sn", "Sn", "Sn", "Sn", "Sn", "Sc", "Sn", "Sc", "Sc", "Sc", "Ga", "Ga", "Sb", "Sb", "Sc", "Ga", "Sb", "As", "As", "As", "Ga", "Ga", "Ga", "Ga", "Ga", "Ga", "Sb", "Sb", "Sb", "As", "Ga", "As", "Ga", "As", "Ga", "Ga", "Sb", "Ga", "Sb", "Ga", "Sb", "As", "Ga", "As", "Ga", "As", "Ga", "Ga", "Sb", "Ga", "Sb", "Ga", "Sb", "As", "Ga", "As", "Ga", "As", "Ga", "Ga", "Sb", "Ga", "Sb", "Ga", "Sb", "As", "As", "As", "Ga", "Ga", "Ga", "Ga", "Ga", "Ga", "Sb", "Sb", "Sb", "As", "As", "Ga", "Ga", "As", "Ga", "Ga", "Sb", "Sb", "Ga", "Sc", "Sc", "Sb", "Ga", "Sc", "Sc", "Sc", "Sc", "Sn", "Sn", "Sn", "Sn", "Sn", "Sn", "Sn", "Sn", "Sc", "Sc", "Sc", "Sc", "Sn", "Sn", "Sn", "Sn", "Sn", "Sn", "Sn", "Sn", "Sc", "Sc", "Sc", "Sc", "Sn", "Sn", "Sn", "Sn", "Sn", "Sn", "Sn", "Sn", "Sc", "Sc", "Sc", "Sc", "Sn", "Sn", "Sn", "Sn", "Sn", "Sn", "Sn", "Sn"], "cartesian_positions_angstrom": [[-3.721, 5.397, -17.149], [-0.552, 2.459, -17.134], [-6.804, 2.42, -17.08], [-9.941, 5.472, -17.05], [-0.558, 5.394, -16.747], [-3.672, 2.486, -16.737], [-6.927, 5.318, -16.428], [-9.891, 2.56, -16.432], [-11.572, 0.91, -14.669], [-5.172, 0.951, -14.691], [-2.132, 3.995, -14.605], [-2.106, 1.056, -14.392], [-8.404, 4.145, -14.032], [-11.57, 3.849, -14.0], [-5.24, 3.85, -14.007], [-8.337, 1.195, -13.99], [-12.204, 5.721, -11.755], [-4.508, 5.763, -11.803], [-10.473, 1.861, -11.741], [-6.224, 1.908, -11.729], [-2.113, 4.329, -11.669], [-8.325, 5.907, -11.528], [-2.079, 1.357, -11.494], [-0.03, 4.432, -9.399], [-8.347, 4.576, -9.398], [-4.129, 4.442, -9.407], [-10.406, 3.119, -9.448], [-6.282, 3.133, -9.429], [-2.084, 2.93, -9.215], [-12.495, 5.765, -7.312], [-4.196, 5.766, -7.315], [-8.35, 5.861, -7.277], [-10.444, 1.513, -7.349], [-6.252, 1.51, -7.346], [-2.082, 1.372, -7.205], [-8.351, 4.429, -5.22], [-10.439, 3.055, -5.22], [-4.176, 4.429, -5.22], [-6.264, 3.055, -5.22], [-12.527, 4.429, -5.22], [-2.088, 3.055, -5.22], [-8.351, 5.803, -3.132], [-10.439, 1.476, -3.132], [-4.176, 5.803, -3.132], [-6.264, 1.476, -3.132], [-12.527, 5.803, -3.132], [-2.088, 1.476, -3.132], [-8.351, 4.429, -1.044], [-10.439, 3.055, -1.044], [-4.176, 4.429, -1.044], [-6.264, 3.055, -1.044], [-12.527, 4.429, -1.044], [-2.088, 3.055, -1.044], [-8.351, 5.803, 1.044], [-10.439, 1.476, 1.044], [-4.176, 5.803, 1.044], [-6.264, 1.476, 1.044], [-12.527, 5.803, 1.044], [-2.088, 1.476, 1.044], [-8.351, 4.429, 3.132], [-10.439, 3.055, 3.132], [-4.176, 4.429, 3.132], [-6.264, 3.055, 3.132], [-12.527, 4.429, 3.132], [-2.088, 3.055, 3.132], [-8.351, 5.803, 5.22], [-10.439, 1.476, 5.22], [-4.176, 5.803, 5.22], [-6.264, 1.476, 5.22], [-12.527, 5.803, 5.22], [-2.088, 1.476, 5.22], [-0.014, 4.416, 7.265], [-8.346, 4.426, 7.291], [-4.189, 4.428, 7.301], [-6.266, 3.039, 7.33], [-10.44, 3.06, 7.314], [-2.108, 3.047, 7.325], [-8.352, 5.82, 9.348], [-0.021, 5.824, 9.296], [-4.194, 5.825, 9.365], [-10.444, 1.467, 9.389], [-6.282, 1.508, 9.469], [-2.107, 1.493, 9.448], [-8.419, 4.542, 11.451], [-12.511, 4.488, 11.338], [-10.461, 3.114, 11.415], [-6.373, 3.116, 11.574], [-4.197, 4.47, 11.509], [-1.991, 3.069, 11.574], [-8.596, 5.676, 13.729], [-1.706, 1.131, 13.632], [-6.499, 1.548, 13.746], [-4.274, 5.847, 13.707], [-4.04, 3.034, 13.901], [-11.835, 5.33, 13.787], [-10.507, 1.97, 13.788], [-1.471, 3.776, 14.504], [0.265, 2.268, 16.116], [-9.118, -0.613, 16.494], [-3.001, 5.409, 16.222], [-6.087, 2.309, 16.639], [-9.099, 2.367, 16.733], [-12.23, 5.249, 16.734], [-6.056, 5.249, 16.667], [-2.987, 2.438, 16.754], [-10.752, 0.928, 18.768], [-1.366, 3.894, 18.819], [-4.523, 0.837, 18.859], [-7.583, 3.871, 18.92], [-1.344, 0.938, 19.215], [-10.726, 3.852, 19.296], [-7.644, 0.9, 19.389], [-4.472, 3.829, 19.336], [-2.919, 5.305, 21.656], [-12.311, 2.396, 21.636], [-9.218, 5.378, 21.672], [-6.035, 2.36, 21.696], [-2.911, 2.343, 21.611], [-12.322, 5.354, 21.592], [-9.176, 2.425, 21.638], [-6.057, 5.319, 21.646], [-1.338, 3.863, 23.953], [-10.764, 0.92, 23.977], [-7.628, 3.866, 23.992], [-4.45, 0.903, 23.993], [-4.472, 3.854, 24.521], [-1.342, 0.912, 24.499], [-10.75, 3.874, 24.505], [-7.614, 0.91, 24.494], [-2.904, 2.382, 26.532], [-12.315, 5.332, 26.535], [-9.191, 2.386, 26.527], [-6.05, 5.341, 26.516], [-2.891, 5.331, 27.055], [-12.301, 2.378, 27.056], [-9.211, 5.346, 27.067], [-6.072, 2.39, 27.053], [-7.646, 3.879, 29.368], [-4.49, 0.91, 29.326], [-1.326, 3.84, 29.386], [-10.758, 0.921, 29.429], [-4.486, 3.866, 29.362], [-1.331, 0.894, 29.407], [-10.75, 3.868, 29.429], [-7.627, 0.924, 29.405]]}}], "notes_on_the_results": {"notes": ["at electron barriers under 0.19 eV the Fermi level is inside r²SCAN's own conduction band, whose electrons may hold the barrier up", "the search could add or remove atoms at the chemical potentials given, as if from a reservoir, and the interface energy includes what that gained; had the two crystals been their only source, with pure elements left over or the alloy's proportions shifted, the same cells would give 0.84 J/m², or less if those elements reacted in turn"]}, "run_times": ["structure search with the learned potential PET-MAD (145 atoms): 442 s on 16 vCPUs (Intel Xeon).", "r²SCAN relaxation in our DFT code (145 atoms): 157 s on 16 vCPUs (AMD EPYC).", "r²SCAN single point in our DFT code (145 atoms): 782 s on 60 vCPUs (Intel Xeon)."]}